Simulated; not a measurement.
{"formula": "Ba3LaRuIrO9", "space_group": "P6_3mc", "property": "magnetic ground state among collinear orders", "method": {"name": "r²SCAN", "program": "dft", "known_error": "On insulators without a U in our tests, it told rightly whether a magnet has a net moment or is an antiferromagnet in 124 of 135, missed measured ordered moments by 0.4 μB on average, and gave an order to 9 of 22 that really have none. Its competing phases and elements may have used one too. Put on one zero, their energies agreed within 0.13 meV per atom in nine of ten, but about one magnetic run in fifty ended in another state."}, "notes": ["The moments are spins alone, and a site's is that within a sphere whose radius is about 0.4 of its atom's shortest bond. That holds only a third to three quarters of a 4d or 5d ion's spin.", "A label such as O1 counts that element's sites, in the structure's order.", "The values with spin–orbit coupling rest on a further run, with no atom moved and the spins started along c. All the others leave it out.", "The magnetic orders were compared without spin–orbit coupling, which is strong on Ru, and can change which is lowest."], "caution": "Some of these results are doubtful; see the notes after them.", "structure": {"cell": {"a": 5.953, "c": 15.048}, "sites": [["Ba", "2a", 0, 0, 0], ["Ba", "2b", "1/3", "2/3", 0.1397], ["Ba", "2b", "1/3", "2/3", 0.8528], ["La", "2a", 0, 0, 0.2476], ["Ru", "2b", "1/3", "2/3", 0.4169], ["Ir", "2b", "1/3", "2/3", 0.5815], ["O", "6c", 0.1795, 0.8205, 0.3466], ["O", "6c", 0.1788, 0.8212, 0.6566], ["O", "6c", 0.4915, 0.5085, 0.4974]], "relaxed_in": "r²SCAN", "starting_structure": "a calculated one from the Materials Project"}, "values": {"magnetic_order": "antiferromagnetic", "kind_of_order_is_decided_in_this_method": true, "net_moment_μB_per_formula_unit": 0.0, "site_moments_μB": {"Ru": [1.12, -1.12], "Ir": [0.13, -0.13], "O1": [0.12, -0.12], "O3": [0.05, -0.05]}, "with_spin_orbit": {"sizes_of_spin_moments_μB": {"Ru": 1.16}}, "without_it_on_the_same_k_points": {"sizes_of_spin_moments_μB": {"Ru": 1.12}}, "list_of_orders": [{"order": "the ground state's order (spins opposed in 2/3 of the Ru–Ru pairs at 5.95 Å and 1/3 at 8.27 Å)", "energy_meV_per_magnetic_atom": -14.7}, {"order": "spins opposed in 2/3 of the Ru–Ru pairs at 5.95 Å and half at 8.27 Å", "energy_meV_per_magnetic_atom": -14.6}, {"order": "spins opposed in 2/3 of the Ru–Ru pairs at 5.95 Å and 2/3 at 8.27 Å", "energy_meV_per_magnetic_atom": -14.5}, {"order": "spins opposed in none of the Ru–Ru pairs at 5.95 Å and all at 8.27 Å", "energy_meV_per_magnetic_atom": -2.1}, {"order": "parallel spins", "energy_meV_per_magnetic_atom": 0}]}, "ground_state": {"method": "r²SCAN", "program": "dft", "energy_above_hull_meV_per_atom": 3}, "notes_on_the_results": {"notes": ["By their coarse meshes of k-points, the list's energies can be several meV off.", "Spins are opposed in 2/3 of the Ru–Ru pairs at 5.95 Å and in 1/3 at 8.27 Å. The spins form (100) layers 1.7 to 3.4 Å apart, two up and two down.", "This is the lowest state found from seven collinear starts. The list's distances and energies, per Ru, are from rougher runs with fewer k-points, on the structure relaxed from parallel spins. With the full k-points, and relaxed only where that promised a gain, this state lies 14.7 meV per Ru below parallel spins. Relaxing this order promised next to no gain, so its structure is the one to which the parallel start relaxed. The list leaves out further states, from −1.0 up.", "The ground state's band edges weren't searched for again with spin–orbit coupling, so its gap with that may be too wide.", "Without a U, the gap in r²SCAN of a compound with moments on an open d shell can be several times too narrow."]}}